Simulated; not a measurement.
{"formula": "Bi2(SO4)3", "space_group": "R-3", "property": "pair of antisites", "of": {"defect": "O and S on each other's sites", "charge": 0}, "method": {"name": "r²SCAN supercell, relaxed in a fixed cell", "program": "dft", "known_error": "It wasn't checked against measurement; in our tests larger cells changed it by up to 0.52 eV, and may change it by more where the two atoms aren't neighbours or leave their sites."}, "notes": ["Only the neutral defect was calculated, though in a crystal with a gap a charged one may cost less.", "An element's sites are numbered in the order in which the structure lists them.", "The values leave out spin–orbit coupling.", "The remaining notes are on the crystal's structure and ground state.", "With spin–orbit coupling a gap in r²SCAN is usually too narrow, so it needn't be nearer the real one than the gap without."], "structure": {"cell": {"a": 9.114, "c": 24.011}, "sites": [["Bi", "6c", 0, 0, 0.1417], ["Bi", "6c", 0, 0, 0.3501], ["S", "18f", 0.0068, 0.2849, 0.7489], ["O", "18f", 0.006, 0.787, 0.1949], ["O", "18f", 0.0263, 0.2213, 0.0848], ["O", "18f", 0.0662, 0.4971, 0.0619], ["O", "18f", 0.091, 0.2215, 0.7105]], "relaxed_in": "r²SCAN", "starting_structure": "a calculated one from the Alexandria database"}, "values": {"energy_to_exchange_two_nearby_atoms_eV": null}, "ground_state": {"method": "r²SCAN", "program": "dft", "energy_above_hull_meV_per_atom": 25, "magnetic_order": "none"}, "notes_on_the_results": {"notes": ["Its energy isn't settled. Of the 99 atoms over 5.1 Å away, it moves 14 by more than the 0.5 Å that is allowed. The largest such move is O's 0.97 Å, so the supercell may be too small for it, or the crystal unstable. In a supercell of 136 atoms that repeats every 13.2 Å, the calculation gave 4.48 eV for the exchange of O4–S (1.49 Å). The swap is set against the supercell relaxed without it, which lies 0.06 eV under the undistorted crystal. A lone swap's energy in this crystal may be very different, so nothing here counts as a value. A learned potential (PET-OMat) finds the crystal itself ready to distort, as DFT does, so DFT started from the undistorted crystal. Other minima weren't looked for, and one may be lower.", "The remaining notes are on the crystal's structure and ground state.", "The crystal lies 25 meV per atom above another structure of this formula, one from the Materials Project in space group C2/c.", "Without spin–orbit coupling, a wide gap in r²SCAN of an oxide of Bi is typically within about 10% of the measured edge of absorption."]}, "run_times": {"this_property": ["The learned potential PET-OMat, relaxations of a supercell with an antisite pair (136 atoms, 4 defect positions): 4.2 min on 16 vCPUs (AMD EPYC).", "r²SCAN relaxation in a fixed cell, 9 runs (136 atoms, 4 k-points): from 1.9 min (11 steps) to 18 min (spin-polarised, 57 steps) on 16 vCPUs, summing to 79 min.", "r²SCAN single point, 10 runs (136 atoms): from 57 s (2×2×2 k-mesh) to 2.1 min (4 k-points, spin-polarised) on 16 vCPUs (AMD EPYC), summing to 14 min.", "r²SCAN single point (34 atoms, 32 k-points): 19 s on 4 vCPUs (AMD EPYC).", "Together these used 26 vCPU-hours.", "Its runs, timed or not, include those on the perfect crystal."]}}